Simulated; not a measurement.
{"formula": "Sr2CuWO6", "space_group": "I4/m", "property": "band gap", "method": {"name": "HSE06, without phonons or spin–orbit coupling, but for the values that name the coupling", "program": "dft", "known_error": "In our tests on nine magnetic oxides of copper, HSE06's gap was always wider than the measured one, by 1.4 eV on average."}, "notes": ["Whether the gap is direct is judged in the zone of the magnetic cell, which is twice as large as the crystal's primitive cell and folds its bands.", "Excitations within a partly filled d shell can absorb light far below this gap.", "That is with the moments along c, and is only an estimate, since a magnet's band edges may be other states in the two methods.", "The remaining notes are on the crystal's structure and ground state.", "r²SCAN can choose the wrong magnetic order, or give one to a crystal that really has none."], "caution": "The crystal's structure or ground state is in some doubt; see the notes after the results.", "structure": {"cell": {"a": 5.391, "c": 8.543}, "sites": [["Sr", "4d", 0, 0.5, 0.25], ["Cu", "2a", 0, 0, 0], ["W", "2b", 0, 0, 0.5], ["O", "4e", 0, 0, 0.2753], ["O", "8h", 0.2062, 0.3, 0]], "relaxed_in": "r²SCAN", "starting_structure": "a measured one from the Crystallography Open Database"}, "values": {"band_gap_eV": 3.68, "gap_type": "indirect", "least_direct_gap_eV": 3.74, "band_gap_with_spin_orbit_eV": 3.67, "sizes_of_the_largest_moments_within_atomic_spheres_μB": {"Cu": 0.77}}, "measured": ["Measured: ordered moment 0.57 μB (for Cu, 3 K, high-flux neutron powder diffraction)."], "ground_state": {"method": "r²SCAN", "program": "dft", "energy_above_hull_meV_per_atom": 24, "band_gap_eV": 1.18, "band_gap_with_spin_orbit_eV": 1.18, "magnetic_order": "antiferromagnetic"}, "notes_on_the_results": {"notes": ["The gap with spin–orbit coupling is HSE06's, less the 0.01 eV that the coupling takes from the gap in r²SCAN on this structure.", "The remaining notes are on the crystal's structure and ground state.", "Learned potentials relaxed some other structures of this formula and put them higher, and DFT didn't calculate them, so one may still be lower."]}, "run_times": {"this_property": ["HSE06 single point with band energies (20 atoms, 32 k-points, bands at 6 k-points, spin-polarised): 16 min on 16 vCPUs (AMD EPYC)."]}}